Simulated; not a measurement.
{"formula": "CuH", "space_group": "P6_3mc", "property": "the elastic constants, and the bulk, shear and Young's moduli", "method": {"name": "small strains, starting from the crystal as relaxed in r²SCAN+rVV10", "program": "our DFT code", "run_in": "r²SCAN+rVV10", "as_run": ["Our DFT code strained the relaxed crystal, in r²SCAN+rVV10."], "in_general": "The cell is strained slightly along each independent direction, its atoms are relaxed, and the elastic constants are read from the stresses, in the ground state's own method and magnetic order. The moduli are Hill's means for a dense polycrystal at 0 K. They say how a perfect crystal gives at first, and nothing of when it yields or breaks. Our DFT code, VASP or ABINIT gives the forces and stresses, and our own scripts fit the constants to them. Outside our DFT code they also relax the atoms, and they correct VASP's stress for its cutoff."}, "notes": ["Our DFT code strained the relaxed crystal, in r²SCAN+rVV10."], "structure": {"cell": {"a": 2.819, "c": 4.521}, "sites": [["Cu", "2b", "1/3", "2/3", 0], ["H", "2b", "1/3", "2/3", 0.3802]], "relaxed_in": "r²SCAN+rVV10", "starting_structure": "a measured one from the Crystallography Open Database"}, "values": {"bulk_modulus_in_GPa": 124, "shear_modulus_in_GPa": 37, "Young's_modulus_in_GPa": 101}, "notes_on_the_results": {"notes": ["Elastic constants in GPa (atoms relaxed under strains of about 1%, x along a and y in the plane of a and b): C₁₁ = 173, C₁₂ = 99.4, C₁₃ = 98.6, C₃₃ = 173, C₄₄ = 37.7.", "A polycrystal, by Hill's mean: bulk modulus 124 GPa, shear modulus 37.2 GPa, Young's modulus 101 GPa, Poisson's ratio 0.36."]}, "run_times": {"this_calculation": ["Our DFT code, r²SCAN+rVV10 relaxation in a fixed cell for the elastic constants, 2 runs (4 atoms, 2,025 k-points, 3 steps): 5 s each on 4 vCPUs (AMD EPYC).", "Our DFT code, r²SCAN+rVV10 relaxation in a fixed cell for the elastic constants, 2 runs (4 atoms, 2,025 k-points, 3 steps): 6 s each on 16 vCPUs (AMD EPYC).", "Together these used 3.9 vCPU-minutes."]}}